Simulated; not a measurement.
{"formula": "Cs2BaThS4", "space_group": "P2/m", "property": "band gap", "method": {"name": "HSE06, without phonons or spin–orbit coupling, but for the values that name the coupling", "program": "dft", "known_error": "In our tests on 150 semiconductors to which it gave 1 to 4 eV, HSE06 missed the measured gap by 0.3 eV on average, and was up to about 1 eV too narrow in ionic ones."}, "notes": ["The change that spin–orbit coupling makes to the gap is from HSE06 made self-consistent with it.", "Coordinates of k are in the reciprocal axes of the conventional cell."], "structure": {"cell": {"a": 7.734, "b": 4.359, "c": 8.4, "beta": 107.38}, "sites": [["Cs", "1a", 0, 0, 0], ["Cs", "1e", 0.5, 0.5, 0], ["Ba", "1f", 0, 0.5, 0.5], ["Th", "1g", 0.5, 0, 0.5], ["S", "2m", 0.2674, 0, 0.6932], ["S", "2n", 0.296, 0.5, 0.3117]], "relaxed_in": "r²SCAN+rVV10", "starting_structure": "a calculated one from the Alexandria database"}, "values": {"band_gap_eV": 3.0, "gap_type": "indirect, but nearly direct", "valence_top_at": "zone-boundary point k = (0.5, 0, −0.5)", "conduction_bottom_at": "Γ", "least_direct_gap_eV": 3.03, "least_direct_gap_at": "Γ", "band_gap_with_spin_orbit_eV": 2.99, "gap_type_with_spin_orbit": "direct, or nearly so", "least_direct_gap_with_spin_orbit_eV": 2.99}, "ground_state": {"method": "r²SCAN+rVV10", "program": "dft", "energy_above_hull_meV_per_atom": 0, "band_gap_eV": 2.45, "band_gap_with_spin_orbit_eV": 2.43, "magnetic_order": "none"}, "run_times": {"this_property": ["HSE06 single point with band energies, 2 runs (8 atoms): 7 s (18 k-points, bands at 1 k-point) and 18 s (48 k-points, bands at 5 k-points) on 16 vCPUs (AMD EPYC).", "HSE06+SOC single point with band energies (8 atoms, 18 k-points, bands at 1 k-point): 37 s on 16 vCPUs (AMD EPYC).", "Together these used 17 vCPU-minutes."]}}